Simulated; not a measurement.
{"formula": "Na2CdGe2S6", "space_group": "Cc", "property": "relaxed structure and ground state", "method": {"name": "vdW-DF2", "program": "VASP 6.6.1", "in_general": "The crystal is relaxed with density functional theory in VASP, a plane-wave PAW code, using vdW-DF2, a nonlocal van der Waals functional, with spin. DFT starts from a learned potential's guess (PET-MAD or PET-OMat) where that lies near the starting structure, and from the starting structure too where the guess goes far. A few collinear magnetic orders are tried wherever a moment survives, and the relaxation keeps the starting symmetry unless such an order lowers it. All this is at 0 K, for perfectly ordered crystals, without zero-point energy, spin–orbit coupling or a Hubbard U. VASP gives the energies, forces and stresses, and our own optimiser moves the atoms and the cell, with the stress corrected for the finite cutoff."}, "values": {"volume_Å3_per_atom": 26.07, "density_g_per_cm3": 2.87, "formation_energy_eV_per_atom": -0.754, "band_gap_eV": 1.68, "least_direct_gap_eV": 1.68, "magnetic_order": "none"}, "structure": {"cell": {"a": 7.413, "b": 12.982, "c": 12.03, "beta": 97.87}, "sites": [["Na", "4a", 0, 0.0091, 0], ["Na", "4a", 0.1085, 0.3011, 0.6423], ["Cd", "4a", 0.1669, 0.2534, 0.2963], ["Ge", "4a", 0.0432, 0.6402, 0.5149], ["Ge", "4a", 0.348, 0.0222, 0.7667], ["S", "4a", 0.0845, 0.0579, 0.2796], ["S", "4a", 0.1128, 0.4321, 0.8488], ["S", "4a", 0.3084, 0.3418, 0.129], ["S", "4a", 0.3374, 0.1858, 0.819], ["S", "4a", 0.3673, 0.2838, 0.4904], ["S", "4a", 0.3881, -0.0024, 0.5783]], "relaxed_in": "vdW-DF2", "starting_structure": "a measured one from the Crystallography Open Database", "before_relaxation": {"space_group": "Cc", "cell": {"a": 7.312, "b": 12.672, "c": 11.528, "beta": 98.87}, "sites": [["Na", "4a", 0, 0.0115, 0], ["Na", "4a", 0.1003, 0.3, 0.6318], ["Cd", "4a", 0.1667, 0.2487, 0.2923], ["Ge", "4a", 0.0409, 0.6372, 0.5148], ["Ge", "4a", 0.3569, 0.0246, 0.7662], ["S", "4a", 0.0958, 0.0547, 0.2756], ["S", "4a", 0.1126, 0.4341, 0.8487], ["S", "4a", 0.3017, 0.3436, 0.1314], ["S", "4a", 0.3496, 0.1869, 0.8219], ["S", "4a", 0.3713, 0.2794, 0.4874], ["S", "4a", 0.3872, 0.0006, 0.5772]]}}, "measured": ["Measured at an unlisted temperature: a = 7.312 Å, b = 12.672 Å, c = 11.528 Å and β = 98.87° (Li et al., Dalton Transactions, 2017; COD 7041835). The relaxed volume is 8.7% larger. In the measured cell, the relaxed fractional coordinates put every atom within 0.12 Å of its measured place."], "notes_on_the_results": {"notes": ["Relaxed Na₂CdGe₂S₆: space group Cc, 22 atoms in the primitive cell, 26.07 Å³ per atom, 2.87 g/cm³", "Neighbours: Na1 has 6 S at 2.86 to 3.40 Å. Na2 has 5 S at 2.83 to 3.07 Å. Cd has 4 S (1 at 2.61, 2 at 2.62 and 1 at 2.65 Å) [CdS₄ tetrahedron, angles 95 to 118°]. Ge1 and Ge2 have 4 S at 2.22 to 2.38 Å [GeS₄ tetrahedron, angles 97 to 116°]. S1 has 1 Ge at 2.24 Å, 1 Cd at 2.61 Å (Ge–S–Cd 105°) and 2 Na at 2.94 and 3.40 Å. S2 and S6 have 2 Ge at 2.33 to 2.38 Å (107 to 110° apart) and 2 Na at 2.90 to 3.33 Å. S3 and S5 have 1 Ge at 2.25 to 2.27 Å, 1 Cd at 2.62 to 2.65 Å and 2 Na at 2.83 to 3.12 Å. S4 has 1 Ge at 2.22 Å, 1 Cd at 2.62 Å (Ge–S–Cd 101°) and 1 Na at 2.94 Å. The shortest Cd–Ge distance is 3.66 Å, Ge–Ge 3.78 Å and Na–Ge 3.85 Å.", "Formation energy: −0.754 eV per atom, from bcc Na (space group Im-3m), hcp Cd (space group P6_3/mmc), Ge (space group Fd-3m) and orthorhombic S₈ (space group Fddd).", "Magnetism: no moments survive from a start with parallel spins.", "Band gap (vdW-DF2): 1.68 eV, direct, at Γ."]}, "run_times": {"this_calculation": ["The learned potential PET-MAD, first guess at the structure, which DFT may not use (22 atoms): 12 s on 4 vCPUs (AMD EPYC).", "VASP, vdW-DF2 single point, 2 runs (22 atoms): 1.7 min (12 k-points, spin-polarised, light settings) and 3.4 min (40 k-points) on 32 vCPUs (AMD EPYC).", "The learned potential PET-OMat, finite-difference Hessian to precondition DFT's relaxation (22 atoms): 20 s on 4 vCPUs (AMD EPYC).", "VASP, vdW-DF2 relaxation (22 atoms, 12 k-points, 5 steps): 4.0 min on 32 vCPUs (AMD EPYC).", "VASP, vdW-DF2 single point with band energies (22 atoms, 18 k-points, bands at 50 k-points): 5.6 min on 32 vCPUs (AMD EPYC).", "Together these used 7.8 vCPU-hours."]}}